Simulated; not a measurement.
{"formula": "Pr2ZnMnO6", "space_group": "C2/m", "property": "electric field gradients and quadrupole couplings", "method": {"name": "r²SCAN+U (U = 1.7 eV on Mn)", "program": "our DFT code", "known_error": "In our tests on 74 crystals, none a known magnet or with a U, 83 quadrupole couplings lay typically 10% from the measured ones, but small ones can be far off, and in four salts with nearly degenerate d orbitals Fe's Mössbauer splittings were mostly 1.6 to 3 times too large."}, "notes": ["The gradients are for atoms at rest. Vzz is the tensor's principal value of largest size. A coupling is the size of eQVzz/h, for the isotope's tabulated quadrupole moment Q (Stone, IAEA, INDC(NDS)-0833, 2021). A site's number counts its element's sites in the structure's order.", "The gradients are those of the magnetic state, whose order, uneven filling of the orbitals or slight distortion can give a site a gradient or an asymmetry that the structure's symmetry forbids. Where it makes a site's atoms differ, the largest is given. An NQR line leaves out the hyperfine field of that order, which would split it.", "Any hyperfine field from the 4f moments of Pr is left out.", "The remaining notes are on the crystal's structure and ground state.", "Pr is calculated as trivalent, with its 4f electrons held in the core, so their moment and levels are left out. Its PAW file is pslibrary's, regenerated with an added f projector that was set by agreement with VASP.", "Pr's filled 4f level can really lie above the anions' bands, and narrow the gap greatly.", "In our tests on oxides, the gap in r²SCAN with a U missed measured ones by 0.5 eV on average, and was about as often too wide as too narrow.", "r²SCAN+U can choose the wrong magnetic order, or give one to a crystal that really has none."], "values": {"sites": {"Pr": {"Vzz_1e21_V_per_m2": null}, "Zn": {"Vzz_1e21_V_per_m2": -0.98, "asymmetry": 0.25, "isotope": "67Zn", "quadrupole_coupling_size_MHz": 2.88, "highest_NQR_line_MHz": 0.853}, "Mn": {"Vzz_1e21_V_per_m2": -0.57, "asymmetry": 0.66, "Vzz_axis": "at 44° to its shortest bond (to O)", "isotope": "55Mn", "quadrupole_coupling_size_MHz": 4.53, "highest_NQR_line_MHz": 1.27}, "O1": {"Vzz_1e21_V_per_m2": 6.68, "asymmetry": 0.23, "isotope": "17O", "quadrupole_coupling_size_MHz": 4.14, "highest_NQR_line_MHz": 1.23}, "O2": {"Vzz_1e21_V_per_m2": 6.34, "asymmetry": 0.05, "isotope": "17O", "quadrupole_coupling_size_MHz": 3.92, "highest_NQR_line_MHz": 1.18}}}, "structure": {"cell": {"a": 9.484, "b": 5.423, "c": 5.542, "beta": 125.13}, "sites": [["Pr", "4i", 0.2493, 0, 0.7403], ["Zn", "2a", 0, 0, 0], ["Mn", "2d", 0, 0.5, 0.5], ["O", "4i", 0.2615, 0, 0.1811], ["O", "8j", 0.0453, 0.2569, 0.307]], "relaxed_in": "r²SCAN+U (U = 1.7 eV on Mn)", "starting_structure": "a calculated one from the Open Quantum Materials Database"}, "ground_state": {"method": "r²SCAN+U", "program": "our DFT code", "energy_above_hull_meV_per_atom": 0, "magnetic_order_without_4f_moments": "antiferromagnetic"}, "notes_on_the_results": {"notes": ["In 10²¹ V/m², Vzz comes out as −10.6 (asymmetry 0.78) at Pr. That isn't given as a value, since the 4f electrons are frozen as a round shell, which leaves out their own gradient.", "By Löwdin's projections, Mn's d orbitals hold 4.99 electrons, and dxy + dx²−y² − (dxz + dyz)/2 − dz² is +0.01, with z along the axis of Vzz. These counts move charge from anions to cations, so they compare only between sites with like neighbours, and to about 0.03 electron. A positive imbalance makes Vzz more positive, but uneven p orbitals, which aren't counted, often outweigh it."]}, "run_times": {"this_property": ["Our DFT code, r²SCAN+U single point with electric field gradients (20 atoms, 192 k-points, spin-polarised): 34 s on 16 vCPUs (Intel Xeon).", "Our DFT code, r²SCAN+U single point (20 atoms, 192 k-points, spin-polarised): 22 s on 16 vCPUs (AMD EPYC).", "Together these used 15 vCPU-minutes."]}}